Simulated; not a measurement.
{"formula": "BaLaAuTeSe2", "space_group": "Cmcm", "property": "lattice thermal conductivity", "of": {"temperature_K": 300}, "method": {"name": "harmonic phonons by finite displacements in r²SCAN+rVV10", "program": "Our DFT code for the forces and phonopy 4.13 for the interpolation, with our own scripts for the force constants and sums", "known_error": "In our tests of r²SCAN, 11 of 136 crystals with a measured structure had an imaginary mode, and in 7 crystals whose lowest mode was at 20i to 73i cm⁻¹, VASP's lay within 9 cm⁻¹ of it."}, "notes": ["Wavevectors q are in the reciprocal axes of the conventional cell. After ≡ comes the shortest equivalent one.", "The values leave out spin–orbit coupling.", "The remaining notes are on the crystal's structure and ground state.", "The gap in r²SCAN+rVV10 is typically 20 to 30% too narrow, by our tests."], "values": {"conductivity_W_per_m_K": null}, "structure": {"cell": {"a": 4.371, "b": 14.642, "c": 11.563}, "sites": [["Ba", "4c", 0, 0.2272, 0.25], ["La", "4a", 0, 0, 0], ["Au", "4c", 0, 0.5272, 0.25], ["Te", "4c", 0, 0.9084, 0.25], ["Se", "8f", 0, 0.3656, 0.5664]], "relaxed_in": "r²SCAN+rVV10", "starting_structure": "a calculated one from the Open Quantum Materials Database"}, "ground_state": {"method": "r²SCAN+rVV10", "program": "our DFT code", "energy_above_hull_meV_per_atom": 62, "magnetic_order": "none"}, "notes_on_the_results": {"notes": ["No conductivity was calculated, since the Boltzmann equation needs every phonon to be real.", "There are imaginary modes at 2 of the 6 wavevectors that were calculated. The lowest calculated mode is 23i cm⁻¹ at the zone-boundary point q = (1, 0, 0) ≡ (0, 1, 0). It has 33% of its kinetic energy on Ba, 22% on Se, 21% on La and 15% on Te, and moves the atoms mostly along c. Ba moves furthest. So the crystal would probably distort at 0 K, unless zero-point motion prevents it. Heat can make such a structure stable, which harmonic phonons can't show."]}, "run_times": {"this_property": ["Our DFT code, r²SCAN+rVV10 single point (12 atoms, 96 k-points): 33 s on 4 vCPUs (AMD EPYC).", "Our DFT code, r²SCAN+rVV10 single point, 55 runs: from 15 s (12 atoms, 96 k-points) to 1.7 min (24 atoms, 48 k-points) on 16 vCPUs, summing to 35 min.", "Our DFT code, r²SCAN DFPT permittivity and Born charges with their ground state (12 atoms, 80 k-points, further k-points of its own for the field's response): 63 s on 16 vCPUs (AMD EPYC).", "phonopy, phonon spectrum and thermal properties from given force constants (12 atoms): 2 s on 4 vCPUs (AMD EPYC).", "phonopy, phonon density of states from given force constants (12 atoms): 1 s on 4 vCPUs (AMD EPYC).", "Together these used 9.6 vCPU-hours."]}}